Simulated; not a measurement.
{"formula": "CsMoO2Cl3", "space_group": "Imma", "property": "band gap", "method": {"name": "HSE06, without phonons or spin–orbit coupling, but for the values that name the coupling", "program": "dft", "known_error": "In our tests on 25 oxides of early transition metals to which it gave 2 to 4 eV, HSE06 missed the measured gap, mostly an edge of absorption, by 0.4 eV on average, and was usually too wide."}, "notes": ["Coordinates of k are in the reciprocal axes of the conventional cell."], "structure": {"cell": {"a": 6.534, "b": 7.854, "c": 14.674}, "sites": [["Cs", "4e", 0, 0.25, 0.6285], ["Mo", "4e", 0, 0.25, 0.1103], ["O", "8i", 0.2047, 0.25, 0.0399], ["Cl", "4c", 0.25, 0.25, 0.25], ["Cl", "8h", 0, 0.0472, 0.86]], "relaxed_in": "r²SCAN+rVV10", "starting_structure": "a calculated one from the Open Quantum Materials Database"}, "values": {"band_gap_eV": 2.88, "gap_type": "direct", "valence_top_at": "zone-boundary point k = (0, 0.5, 0.5)", "conduction_bottom_at": "zone-boundary point k = (0, 0.5, 0.5)", "least_direct_gap_eV": 2.88, "band_gap_with_spin_orbit_eV": 2.88}, "ground_state": {"method": "r²SCAN+rVV10", "program": "dft", "energy_above_hull_meV_per_atom": 72, "band_gap_eV": 1.92, "magnetic_order": "none"}, "notes_on_the_results": {"notes": ["The valence bands are as high at the zone-boundary point k = (0, 0, 1), to within 0.01 eV.", "Spin–orbit coupling doesn't change the gap in r²SCAN on this structure, and so is taken not to change HSE06's."]}, "run_times": {"this_property": ["HSE06 single point with band energies (14 atoms, 32 k-points, bands at 3 k-points): 16 s on 16 vCPUs (AMD EPYC).", "r²SCAN single point, 2 runs (14 atoms): 9 s (32 k-points) and 16 s (120 k-points) on 4 vCPUs (Intel Xeon).", "r²SCAN single point with band energies (14 atoms, 32 k-points, bands at 61 k-points): 9 s on 16 vCPUs (Intel Xeon).", "r²SCAN single point with band energies (14 atoms, 32 k-points, bands at 34 k-points): 22 s on 4 vCPUs (Intel Xeon).", "r²SCAN+SOC single point with band energies (14 atoms, 32 k-points, with a search for the band edges over many further k-points): 17 s on 16 vCPUs (Intel Xeon).", "Together these used 14 vCPU-minutes.", "Of these, the runs added for a study of the band edges with spin–orbit coupling (methods run: r²SCAN, r²SCAN+SOC) used 10 vCPU-minutes.", "A calculation may also rest on runs that weren't added for it."]}}